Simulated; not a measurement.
{"formula": "In", "space_group": "I4/mmm", "property": "Bader charges", "method": {"name": "r²SCAN, with Bader's analysis of the density", "program": "our DFT code", "known_error": "In our tests on over 100 crystals, our DFT code's and VASP's mean charges of an element differed by 0.01 e in the median, and by about 0.3 e at most, in perchlorates, where our DFT code's match a calculation with all the electrons."}, "notes": ["A Bader charge is not an oxidation state: in a salt it's usually smaller, and in an alloy it also counts how the atoms share the space.", "Our own script averages the atoms' charges, and gives any maximum of the density on a bond between two like atoms of a non-metal or metalloid to those atoms.", "Electrons between the atoms, as in an electride, count as an atom's unless the density has a maximum there."], "structure": {"cell": {"a": 3.286, "c": 4.871}, "sites": [["In", "2a", 0, 0, 0]], "relaxed_in": "r²SCAN", "starting_structure": "a measured one from the Crystallography Open Database"}, "values": {"mean_charges_e": {"In": 0.0}, "mean_basin_volumes_Å3": {"In": 26.3}}, "ground_state": {"method": "r²SCAN", "program": "our DFT code", "energy_above_hull_meV_per_atom": 0, "magnetic_order": "none"}, "run_times": {"this_property": ["Our DFT code, r²SCAN single point with Bader charges (1 atom, 20×20×20 k-mesh): 5 s on 4 vCPUs (AMD EPYC)."]}}